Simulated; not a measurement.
{"material": "amorphous SiO₂/largely crystalline HfO₂ with an oxide layer of 75% Ti and 25% Nb", "family": "dipole layers between amorphous silica and largely crystalline hafnia", "design": {"dopant": "Ti", "codopant": "Nb", "share": 25}, "added_cations_1e14_per_cm2": {"Nb": 1.81, "Ti": 5.44}, "method": "Learned potentials made this structure. NEP89 quenched the two films, and PET-MAD relaxed them, and then, with every mass set to 25 u, melted the middle of the stack at 5000 K, held it at 3200 K for 4.5 ps, cooled it to 1400 K in 9 ps and then to 100 K, and relaxed it. r²SCAN at 500 eV (PAW, Γ point, dipole correction) then relaxed it for up to 12 steps, towards 0.12 eV/Å. Atoms tagged 0 stayed where the potentials put them, and those tagged 2 moved as one body. The undoped stacks' and crystalline oxides' values were calculated beforehand in the DFT code, with the same PAW files. A threshold shift is the vacuum step of a blank, which is the same stack with a layer of HfO₂, less this stack's.", "check_against_measurements": "This method missed its check: for six elements, differences between mean shifts were 0.32 V off, where 0.25 was allowed and predicting no change gives 0.44. That supports a large change's direction, and not its size. The other quantities are unchecked. No measured shift was compared for Nb. Measured with Ti alone, in other stacks: about +0.25 V for 1 nm of its oxide (Maeng et al., Applied Physics Letters 96, 082905, 2010).", "limits": "There is no silicon channel, gate metal or fixed charge, and the layer was put at the interface by hand. The potentials have no explicit long-range electrostatics. PET-MAD's energies favour large dipoles more than r²SCAN's do, so it probably exaggerates differences between layers. The slab's free faces can set its gap. The melt's height is fixed by an assumed volume for each oxide, which the added thickness mostly repeats.", "note": "This is one small glass. Its step scatters from glass to glass by 0.6 to 1.2 V, depending on the layer, so only the mean of many is a prediction. A state's shares are as the DFT code divides it among the atoms, and another division would give other shares.", "zero_of_the_shifts": "The blank only adds HfO₂ to HfO₂, which should shift nothing, yet its vacuum step lies 0.26 ± 0.05 V from that of the stack with no layer, for an unknown cause. So the zero of these shifts is unsure by about that much, and those from the blank were mostly more negative than the measured ones. This layer's mean shift is negative from the blank and positive from the stack with no layer, so the calculation doesn't show which way it moves a threshold.", "threshold_shift_of_all_cells_V": {"mean": -0.107, "standard_error": 0.066, "cells": 125, "mean_from_the_stack_with_no_layer": 0.155}, "r2SCAN": {"vacuum_step_hafnia_less_silica_eV": -1.673, "slab_gap_eV": 3.246, "highest_filled_state_shares": {"Si": 0.0, "O": 0.95, "Hf": 0.04, "Ti": 0.0, "Nb": 0.0}, "lowest_empty_state_shares": {"Si": 0.0, "O": 0.21, "Hf": 0.01, "Ti": 0.74, "Nb": 0.04}, "threshold_shift_V": -0.729, "largest_force_left_eV_per_angstrom": 0.113, "dopants": {"Nb": {"effective_coordination_number": 4.21, "oxygen_bond_angstrom": 1.893, "share_of_its_oxygens_on_Si": 0.25, "share_of_its_oxygens_on_Hf": 0.12}, "Ti": {"effective_coordination_number": 3.96, "oxygen_bond_angstrom": 1.844, "share_of_its_oxygens_on_Si": 0.38, "share_of_its_oxygens_on_Hf": 0.33}}, "Si_O_Si_bridges": 43, "oxygens_on_one_Si": 10, "O_O_bonds": 0}, "structure_from_the_learned_potentials": {"cell_angstrom": [10.5, 10.5, 29.0], "elements": "Si O O O O O Si Si Si O O Si O O O O Si O Si O O Si Si O O O Si O O Si O O Si Si O Si O Si O O Si Si Si O O O O O Si O O O O O O O O O Si O O O Si O Si O Si O O O Si O Hf Hf Hf O O O O O O O O O O O O Hf Hf Hf O O Hf Hf Hf O Hf Hf O Hf Hf O O O O O Hf O O O Hf Hf O Hf O O O Hf O Hf O O O O O O O O Hf O O O O O O Hf Hf Hf O Hf O O O O O O Ti Ti O O O O O O Ti Ti O Nb O O O Nb O O Ti O O Ti O", "tags": "1110001011101001010110000001010001111000110010010101001010110110100101012222112221122111111211222121212111221111211122122111122222122121222111221111111111111111111111111", "positions_angstrom": [[9.85, 6.648, 10.556], [9.061, 5.449, 9.776], [5.429, 9.635, 10.404], [1.648, 9.165, 5.538], [3.771, 7.743, 5.16], [7.476, 1.032, 5.801], [3.377, 5.575, 13.07], [8.667, 5.42, 8.214], [8.566, 5.803, 13.143], [0.207, 0.526, 13.576], [5.772, 4.081, 10.759], [5.131, 8.196, 5.947], [9.026, 9.673, 11.992], [7.151, 5.95, 8.094], [3.136, 3.356, 7.103], [5.964, 8.436, 12.853], [9.757, 3.975, 6.191], [9.2, 6.744, 12.019], [4.71, 3.02, 7.075], [4.043, 2.126, 11.028], [2.052, 4.446, 9.188], [0.182, 9.459, 6.154], [2.316, 7.725, 5.856], [6.136, 0.165, 7.823], [9.752, 8.157, 5.816], [8.655, 4.036, 7.38], [6.038, 0.501, 6.263], [0.939, 8.743, 12.492], [9.465, 2.635, 5.386], [2.315, 5.681, 10.233], [4.958, 1.707, 6.137], [1.26, 6.576, 5.437], [10.224, 6.617, 6.001], [2.385, 8.58, 13.195], [7.497, 4.771, 12.511], [5.346, 2.631, 10.173], [4.441, 7.303, 18.23], [5.891, 5.716, 7.105], [1.317, 1.88, 8.405], [0.708, 3.971, 6.909], [6.445, 0.036, 9.441], [5.947, 4.462, 12.33], [0.189, 0.71, 8.563], [9.818, 6.382, 7.573], [5.274, 0.406, 12.82], [0.458, 9.828, 7.73], [9.933, 0.17, 5.438], [6.495, 1.479, 10.197], [9.016, 1.282, 6.154], [2.924, 5.054, 11.597], [6.062, 6.858, 5.931], [10.338, 0.253, 10.054], [9.345, 1.273, 7.775], [4.539, 5.926, 7.997], [3.258, 6.977, 9.785], [2.402, 7.455, 7.466], [9.699, 8.119, 9.912], [9.585, 5.311, 5.263], [10.181, 9.563, 13.125], [2.765, 7.024, 13.398], [4.741, 8.423, 7.518], [3.486, 9.201, 12.179], [9.234, 9.584, 10.396], [5.104, 2.772, 8.619], [5.072, 9.509, 12.009], [5.697, 9.625, 5.44], [1.774, 3.389, 7.974], [0.897, 6.293, 10.627], [5.662, 4.224, 6.505], [5.032, 5.694, 12.92], [3.788, 7.325, 8.273], [7.89, 9.861, 9.569], [4.432, 4.512, 23.4], [7.932, 9.765, 23.419], [6.182, 1.848, 22.304], [7.932, 0.733, 22.026], [1.024, 6.685, 18.54], [7.36, 4.617, 17.887], [6.183, 8.47, 23.788], [4.433, 3.259, 21.816], [7.935, 8.514, 21.833], [10.043, 0.342, 16.423], [7.818, 3.56, 15.366], [6.18, 5.659, 23.833], [6.178, 0.414, 23.84], [2.256, 9.362, 14.662], [6.232, 9.875, 19.996], [2.853, 5.914, 18.038], [4.369, 8.741, 19.736], [6.078, 6.12, 18.716], [6.136, 7.424, 20.244], [4.432, 0.732, 22.018], [9.606, 6.252, 18.154], [0.919, 3.327, 19.749], [4.431, 9.766, 23.415], [0.931, 0.733, 22.019], [0.932, 4.514, 23.406], [7.889, 3.46, 19.68], [4.434, 8.512, 21.832], [6.173, 0.722, 18.571], [7.93, 4.512, 23.404], [2.778, 7.371, 20.179], [2.682, 0.416, 23.836], [4.69, 4.738, 18.062], [2.662, 9.914, 19.974], [4.506, 1.998, 18.318], [2.683, 7.102, 22.313], [9.678, 3.22, 23.779], [9.909, 9.842, 19.578], [2.713, 2.103, 20.16], [4.407, 3.454, 19.707], [1.088, 8.503, 19.599], [9.685, 8.472, 23.789], [8.025, 8.706, 19.682], [9.57, 2.117, 20.174], [2.552, 1.304, 16.372], [7.932, 5.988, 22.02], [9.681, 1.851, 22.308], [2.564, 4.546, 19.611], [9.683, 7.103, 22.314], [2.684, 5.661, 23.834], [4.826, 3.177, 15.849], [9.648, 7.386, 20.125], [0.894, 1.841, 18.384], [7.24, 9.02, 15.559], [2.683, 3.22, 23.771], [0.927, 3.26, 21.822], [9.683, 0.415, 23.84], [2.682, 1.849, 22.302], [7.931, 3.26, 21.819], [2.501, 7.005, 16.338], [9.682, 5.66, 23.834], [0.933, 5.985, 22.02], [7.79, 6.684, 14.223], [0.932, 8.511, 21.832], [9.56, 0.886, 18.354], [0.932, 9.767, 23.415], [6.182, 7.103, 22.312], [6.18, 3.218, 23.773], [2.791, 0.784, 18.382], [6.19, 4.652, 20.125], [7.755, 7.192, 18.324], [4.433, 5.985, 22.015], [2.682, 8.473, 23.786], [4.522, 10.024, 18.039], [9.72, 4.529, 19.386], [1.282, 1.068, 14.948], [4.241, 1.864, 12.82], [9.662, 8.836, 14.456], [1.921, 9.36, 17.706], [5.452, 3.16, 13.17], [0.633, 2.757, 15.238], [9.768, 4.911, 13.77], [9.807, 8.038, 17.126], [2.99, 8.643, 16.282], [9.69, 3.944, 15.269], [7.885, 10.025, 18.008], [6.314, 4.233, 16.257], [2.373, 4.259, 16.905], [6.22, 2.093, 20.157], [4.658, 8.354, 15.43], [6.252, 7.804, 14.655], [2.752, 1.788, 13.917], [7.848, 2.046, 18.176], [2.946, 3.265, 15.59], [2.999, 4.508, 14.21], [9.905, 5.067, 16.581], [9.075, 9.251, 16.118], [5.959, 5.966, 15.863]]}, "structure_after_r2SCAN": {"cell_angstrom": [10.5, 10.5, 29.0], "elements": "Si O O O O O Si Si Si O O Si O O O O Si O Si O O Si Si O O O Si O O Si O O Si Si O Si O Si O O Si Si Si O O O O O Si O O O O O O O O O Si O O O Si O Si O Si O O O Si O Hf Hf Hf O O O O O O O O O O O O Hf Hf Hf O O Hf Hf Hf O Hf Hf O Hf Hf O O O O O Hf O O O Hf Hf O Hf O O O Hf O Hf O O O O O O O O Hf O O O O O O Hf Hf Hf O Hf O O O O O O Ti Ti O O O O O O Ti Ti O Nb O O O Nb O O Ti O O Ti O", "tags": "1110001011101001010110000001010001111000110010010101001010110110100101012222112221122111111211222121212111221111211122122111122222122121222111221111111111111111111111111", "positions_angstrom": [[9.913, 6.619, 10.55], [9.089, 5.444, 9.769], [5.568, 9.57, 10.407], [1.648, 9.165, 5.538], [3.771, 7.743, 5.16], [7.476, 1.032, 5.801], [3.49, 5.48, 13.044], [8.667, 5.42, 8.214], [8.718, 5.726, 13.13], [0.399, 0.479, 13.568], [5.892, 4.036, 10.74], [5.131, 8.196, 5.947], [9.147, 9.649, 11.994], [7.151, 5.95, 8.094], [3.136, 3.356, 7.103], [6.175, 8.356, 12.86], [9.757, 3.975, 6.191], [9.271, 6.723, 12.015], [4.71, 3.02, 7.075], [4.158, 2.067, 11.034], [2.068, 4.432, 9.186], [0.182, 9.459, 6.154], [2.316, 7.725, 5.856], [6.136, 0.165, 7.823], [9.752, 8.157, 5.816], [8.655, 4.036, 7.38], [6.038, 0.501, 6.263], [1.087, 8.716, 12.404], [9.465, 2.635, 5.386], [2.366, 5.645, 10.24], [4.958, 1.707, 6.137], [1.26, 6.576, 5.437], [10.224, 6.617, 6.001], [2.517, 8.483, 13.12], [7.622, 4.716, 12.516], [5.429, 2.598, 10.151], [4.88, 7.183, 18.243], [5.891, 5.716, 7.105], [1.317, 1.88, 8.405], [0.708, 3.971, 6.909], [6.525, 0.002, 9.418], [6.078, 4.39, 12.314], [0.189, 0.71, 8.563], [9.818, 6.382, 7.573], [5.442, 0.316, 12.817], [0.458, 9.828, 7.73], [9.933, 0.17, 5.438], [6.585, 1.455, 10.148], [9.016, 1.282, 6.154], [3.028, 4.994, 11.564], [6.062, 6.858, 5.931], [10.388, 0.248, 10.059], [9.345, 1.273, 7.775], [4.539, 5.926, 7.997], [3.266, 6.97, 9.788], [2.402, 7.455, 7.466], [9.79, 8.095, 9.915], [9.585, 5.311, 5.263], [10.345, 9.535, 13.08], [2.852, 6.926, 13.366], [4.741, 8.423, 7.518], [3.676, 9.072, 12.165], [9.31, 9.557, 10.389], [5.104, 2.772, 8.619], [5.256, 9.417, 12.017], [5.697, 9.625, 5.44], [1.774, 3.389, 7.974], [0.944, 6.222, 10.668], [5.662, 4.224, 6.505], [5.142, 5.603, 12.915], [3.788, 7.325, 8.273], [7.978, 9.829, 9.534], [4.894, 4.417, 23.369], [8.394, 9.669, 23.388], [6.643, 1.752, 22.273], [8.394, 0.637, 21.995], [1.456, 6.615, 18.52], [7.705, 4.454, 17.849], [6.645, 8.375, 23.757], [4.894, 3.164, 21.785], [8.397, 8.418, 21.802], [10.456, 0.214, 16.382], [8.039, 3.504, 15.343], [6.641, 5.564, 23.802], [6.64, 0.318, 23.809], [2.396, 9.244, 14.594], [6.714, 9.786, 19.988], [3.277, 5.821, 18.044], [4.826, 8.648, 19.71], [6.52, 6.017, 18.698], [6.61, 7.337, 20.212], [4.894, 0.636, 21.987], [10.068, 6.159, 18.094], [1.375, 3.228, 19.711], [4.893, 9.671, 23.384], [1.393, 0.638, 21.988], [1.393, 4.418, 23.375], [8.336, 3.361, 19.637], [4.896, 8.416, 21.801], [6.639, 0.617, 18.555], [8.392, 4.416, 23.373], [3.226, 7.273, 20.154], [3.143, 0.321, 23.805], [5.108, 4.626, 18.02], [3.101, 9.817, 19.93], [4.979, 1.916, 18.256], [3.145, 7.006, 22.282], [10.14, 3.125, 23.748], [10.358, 9.735, 19.556], [3.183, 2.0, 20.112], [4.856, 3.343, 19.678], [1.542, 8.416, 19.598], [10.146, 8.377, 23.758], [8.474, 8.585, 19.662], [10.029, 2.026, 20.148], [2.867, 1.228, 16.339], [8.394, 5.892, 21.989], [10.143, 1.755, 22.277], [3.021, 4.458, 19.626], [10.145, 7.008, 22.283], [3.145, 5.565, 23.802], [5.043, 3.156, 15.772], [10.098, 7.286, 20.104], [1.342, 1.712, 18.386], [7.499, 8.952, 15.589], [3.145, 3.125, 23.74], [1.389, 3.164, 21.791], [10.144, 0.32, 23.809], [3.144, 1.754, 22.271], [8.393, 3.165, 21.788], [2.855, 6.812, 16.304], [10.143, 5.565, 23.803], [1.395, 5.889, 21.989], [8.004, 6.611, 14.252], [1.394, 8.415, 21.801], [10.027, 0.778, 18.34], [1.393, 9.672, 23.384], [6.644, 7.007, 22.281], [6.642, 3.123, 23.742], [3.259, 0.688, 18.321], [6.626, 4.561, 20.109], [8.218, 7.052, 18.311], [4.895, 5.89, 21.984], [3.144, 8.377, 23.755], [4.993, 9.949, 18.085], [10.171, 4.42, 19.305], [1.467, 0.977, 14.968], [4.401, 1.774, 12.813], [9.858, 8.78, 14.411], [2.35, 9.253, 17.667], [5.621, 3.067, 13.134], [0.849, 2.675, 15.269], [9.946, 4.826, 13.693], [10.218, 7.929, 17.018], [3.181, 8.487, 16.151], [9.899, 3.869, 15.206], [8.345, 9.892, 17.97], [6.537, 4.176, 16.272], [2.665, 4.131, 16.985], [6.673, 2.002, 20.121], [4.889, 8.344, 15.412], [6.504, 7.759, 14.669], [2.92, 1.694, 13.908], [8.331, 1.92, 18.162], [3.169, 3.182, 15.595], [3.115, 4.417, 14.188], [10.206, 4.999, 16.49], [9.381, 9.157, 16.116], [6.238, 5.936, 15.917]]}, "run_times": ["melt and quench of 2 cells with the learned potential PET-MAD, 64 runs (169 atoms): 2,472 to 5,498 s each on 4 vCPUs (AMD EPYC, Intel Xeon).", "r²SCAN relaxation, 127 runs (169 atoms): 113 to 826 s each on 16 vCPUs (AMD EPYC, Intel Xeon).", "HSE06 single point, 4 runs (169 atoms): 507 to 950 s each on 16 vCPUs (AMD EPYC, Intel Xeon)."]}